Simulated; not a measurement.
{"formula": "Na2ZrSi2O7", "space_group": "P-1", "property": "surface energy and band edges", "of": {"face": "(0 0 1)", "termination": "NaO, with SiO at 1.28 Å beneath it as cut"}, "method": {"name": "r²SCAN on a slab, with HSE06 for the band edges that are marked so", "program": "dft", "known_error": "In our tests on ten faces, ionisation energies were on average 0.4 eV off in HSE06 and 0.8 in r²SCAN, and up to 1.1 and 1.7 too low (MgO), and seven faces' affinities 0.3 and 0.4 eV off on average, and up to 0.9 and 1.2; the surface energy is untested."}, "notes": ["The band edges are the crystal's own, and leave out the face's states in the gap.", "The cut parts a slightly buckled plane of atoms, and a face that ends in the whole plane can have very different values.", "The cut breaks 22.4 Na–O (2.47 to 2.93 Å) and 5.6 Zr–O (2.14 Å) bonds per nm², for the two new faces together.", "The slab is bare and stoichiometric. A learned potential (PET-OMat) chose its cut and starting positions, from which r²SCAN relaxed it, with its middle held. A reconstruction may have been missed.", "The remaining notes are on the crystal's structure and ground state.", "The gap in r²SCAN is typically 20 to 30% too narrow, by our tests."], "caution": "Some of these results are doubtful; see the notes after them.", "structure": {"cell": {"a": 5.436, "b": 6.579, "c": 8.836, "alpha": 71.28, "beta": 87.13, "gamma": 85.51}, "sites": [["Na", "2i", 0.2426, 0.382, 0.1009], ["Na", "2i", 0.2624, 0.153, 0.5052], ["Zr", "2i", 0.2824, 0.791, 0.2714], ["Si", "2i", 0.1806, 0.5618, 0.664], ["Si", "2i", 0.2737, 0.8509, 0.8542], ["O", "2i", 0.0327, 0.0083, 0.7943], ["O", "2i", 0.1036, 0.5042, 0.3235], ["O", "2i", 0.215, 0.6156, 0.8339], ["O", "2i", 0.2084, 0.7801, 0.5137], ["O", "2i", 0.3358, 0.7812, 0.0412], ["O", "2i", 0.3817, 0.3719, 0.6607], ["O", "2i", 0.4781, 0.0691, 0.2521]], "relaxed_in": "r²SCAN", "starting_structure": "a measured one from the Crystallography Open Database", "slab": {"atoms": 72, "thickness_A": 25.1, "surface_cell": {"a": 5.44, "b": 6.58, "gamma": 85.5}}}, "values": {"surface_energy_J_per_m2": 1.01, "ionisation_energy_eV": 5.17, "electron_affinity_eV": -0.24, "ionisation_energy_hse06_eV": 5.93, "electron_affinity_hse06_eV": -0.58, "gap_at_face_eV": 4.04, "empty_surface_states_below_conduction_bottom_eV": 1.37, "tensile_surface_stress_averaged_over_directions_N_per_m": 1.4, "outer_atoms_move_out_from_slab_middle_A": {"O": 0.06, "Na": -0.21}}, "ground_state": {"method": "r²SCAN", "program": "dft", "energy_above_hull_meV_per_atom": 0, "magnetic_order": "none"}, "notes_on_the_results": {"notes": ["Relaxing moves Na atoms by up to 2.8 Å, so the values are of a face that has rearranged, and may no longer end as it was cut.", "The lowest of the face's empty states lies only 1.13 eV under the vacuum level, and so may reach well outside the face."]}, "run_times": {"this_property": ["The learned potential PET-OMat, first guess at the structure, which DFT may not use (24 atoms): 18 s on 4 vCPUs (AMD EPYC).", "The learned potential PET-OMat, screening and relaxations of candidate slabs, 5 runs: from 2.4 min (at most 128 atoms, 1 face) to 17 min (at most 128 atoms, 16 faces) on 16 vCPUs, summing to 36 min.", "r²SCAN relaxation in a fixed cell, 5 runs (cell with vacuum): from 32 s (48 atoms, 6 k-points, 8 steps) to 70 s (120 atoms, 4 k-points, 6 steps) on 16 vCPUs (Intel Xeon), summing to 3.7 min.", "r²SCAN relaxation in a fixed cell (72 atoms, 4 k-points, cell with vacuum, 8 steps): 73 s on 4 vCPUs (Intel Xeon 6975P-C).", "r²SCAN single point, 10 runs: from 10 s (24 atoms, 60 k-points) to 63 s (120 atoms, 9 k-points, cell with vacuum) on 16 vCPUs, summing to 4.8 min.", "r²SCAN single point, 2 runs (24 atoms): 10 s (48 k-points) and 15 s (54 k-points) on 4 vCPUs (Intel Xeon 6975P-C).", "r²SCAN single point with band energies, 3 runs (cell with vacuum): from 71 s (72 atoms, 12 k-points, bands at 22 k-points) to 2.6 min (120 atoms, 9 k-points, bands at 20 k-points) on 16 vCPUs (Intel Xeon), summing to 5.1 min.", "r²SCAN single point with band energies, 2 runs (24 atoms, bands at 1 k-point): 11 s (18 k-points) and 22 s (24 k-points) on 4 vCPUs (Intel Xeon).", "HSE06 single point with band energies (24 atoms, 18 k-points, bands at 1 k-point): 21 s on 16 vCPUs (Intel Xeon).", "HSE06 single point, 3 runs (cell with vacuum): from 92 s (48 atoms, 6 k-points) to 2.1 min (72 atoms, 4 k-points) on 16 vCPUs (Intel Xeon), summing to 5.3 min.", "Together these used 15 vCPU-hours.", "These runs were for 3 cuts of its faces together."]}}